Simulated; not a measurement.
{"formula": "Ti2Ru3Sb2", "space_group": "R3m", "property": "lattice thermal conductivity", "of": {"temperature_K": 600}, "method": {"name": "the phonons' Boltzmann equation with three-phonon, four-phonon and isotope scattering, and wave-like tunnelling between branches, on forces from r²SCAN", "program": "The DFT code, phono3py 4.13 and FourPhonon 1.3, with our own scripts for the force constants", "known_error": "In our test of r²SCAN near 300 K on 44 crystals that are bonded in three dimensions, it lay typically 13% above single crystals' measured values and 50% above polycrystals', and one in ten was off by a factor of 2."}, "notes": ["The crystal is taken as perfectly ordered, and any mixing of its elements on one kind of site, as in a solid solution, would usually lower the conductivity, and greatly if their masses differ widely.", "The conductivity is a mean over directions, for the perfect lattice as it is at 0 K, whether or not that survives to this temperature.", "The force constants were fitted to the forces in 178 randomly displaced supercells, with Born charges found by perturbation theory with r²SCAN.", "The strongest bonds set the cubic forces' share, which says little of a loosely held atom.", "The carriers' medians are weighted by the heat that each mode carries, and that of the free path needn't be the product of the other two. These medians follow whichever modes still carry the heat, so more scattering can raise them.", "Branches are counted from the lowest at each wavevector.", "The phonons' mesh has 1,521 wavevectors, and a listed mode's share of the heat is that of all its equivalent wavevectors together. The modes nearest Γ also stand for the longer waves that the mesh misses, so their shares, and those of the lowest frequencies, depend on the mesh.", "Tunnelling between branches is in the conductivity, and is left out of the shares of the heat and of the medians.", "An element's sites are numbered in the order in which the structure lists them.", "Wavevectors q are in the reciprocal axes of the conventional cell.", "The values leave out spin–orbit coupling."], "caution": "The crystal's structure or ground state is in some doubt; see the notes after the results.", "values": {"conductivity_W_per_m_K": 5.6, "conductivity_by_axis_W_per_m_K": {"a": 6.1, "b": 6.1, "c": 4.6}, "isotopically_pure_conductivity_W_per_m_K": 5.7, "conductivity_in_100_nm_grains_W_per_m_K": 4.1, "conductivity_by_axis_within_one_100_nm_grain_W_per_m_K": {"a": 4.5, "b": 4.5, "c": 3.3}, "frequency_below_which_heat_is_carried_in_100_nm_grains_cm-1": {"50%": 91, "90%": 190}, "percent_of_heat_by_the_lowest_three_branches_in_100_nm_grains": 68, "lattice_thermal_diffusivity_mm2_per_s": 2.3, "isochoric_heat_capacity_MJ_per_m3_K": 2.42, "heat_carriers": {"median_free_path_nm": 23, "median_speed_km_per_s": 2.9, "median_lifetime_ps": 7.2, "percent_of_heat_capacity_that_carries_half_the_heat": 1.6}, "frequency_below_which_heat_is_carried_cm-1": {"50%": 78, "90%": 170}, "percent_of_heat_by_frequency_cm-1": {"0 to 25": 6, "25 to 50": 24, "50 to 75": 17, "75 to 100": 18, "100 to 125": 14, "125 to 150": 6, "150 to 175": 3, "175 to 200": 4, "200 to 225": 3, "over 225": 3}, "percent_of_heat_by_branch": {"1": 23, "2": 26, "3": 26, "4": 4, "5": 6, "6": 4, "7 to 21": 11}, "modes_that_carry_the_most_heat": [{"branch": 3, "at": "q = (1/13, 0, 0)", "equivalent_wavevectors": 6, "frequency_cm-1": 41, "speed_km_per_s": 5.9, "lifetime_ps": 24, "percent_of_heat": 4.2}, {"branch": 2, "at": "q = (1/13, 0, 0)", "equivalent_wavevectors": 6, "frequency_cm-1": 22, "speed_km_per_s": 3.2, "lifetime_ps": 62, "percent_of_heat": 3.3}, {"branch": 3, "at": "q = (1/13, 0, 1/3)", "equivalent_wavevectors": 6, "frequency_cm-1": 50, "speed_km_per_s": 5.7, "lifetime_ps": 19, "percent_of_heat": 2.5}, {"branch": 3, "at": "q = (0, 1/13, 1/3)", "equivalent_wavevectors": 6, "frequency_cm-1": 49, "speed_km_per_s": 5.6, "lifetime_ps": 17, "percent_of_heat": 2.1}, {"branch": 3, "at": "q = (0, 0, 1/3)", "equivalent_wavevectors": 2, "frequency_cm-1": 31, "speed_km_per_s": 5.8, "lifetime_ps": 46, "percent_of_heat": 2.0}, {"branch": 1, "at": "q = (1/13, 0, 0)", "equivalent_wavevectors": 6, "frequency_cm-1": 21, "speed_km_per_s": 3.1, "lifetime_ps": 36, "percent_of_heat": 1.6}, {"branch": 3, "at": "q = (1/13, 1/13, 1/3)", "equivalent_wavevectors": 12, "frequency_cm-1": 74, "speed_km_per_s": 5.4, "lifetime_ps": 7.7, "percent_of_heat": 1.4}, {"branch": 1, "at": "q = (1/13, 0, 1/3)", "equivalent_wavevectors": 6, "frequency_cm-1": 27, "speed_km_per_s": 3.1, "lifetime_ps": 37, "percent_of_heat": 1.4}], "heat_capacity_weighted_anharmonic_linewidth_percent_of_frequency": 0.86, "cubic_forces_at_classical_thermal_displacements_percent_of_harmonic": 19, "four_phonon_percent_of_heat_carrying_phonons_scattering": 6, "tunnelling_percent_of_conductivity": 3}, "structure": {"cell": {"a": 4.375, "c": 21.272}, "sites": [["Ti", "3a", 0, 0, 0], ["Ti", "3a", 0, 0, 0.4925], ["Ru", "3a", 0, 0, 0.1241], ["Ru", "3a", 0, 0, 0.6186], ["Ru", "3a", 0, 0, 0.8724], ["Sb", "3a", 0, 0, 0.2528], ["Sb", "3a", 0, 0, 0.7426]], "relaxed_in": "r²SCAN", "starting_structure": "a calculated one from the Open Quantum Materials Database"}, "ground_state": {"method": "r²SCAN", "program": "dft", "energy_above_hull_meV_per_atom": 0, "magnetic_order": "none"}, "notes_on_the_results": {"notes": ["The conductivity would be 7% higher without four-phonon scattering, and 1% lower in the relaxation-time approximation.", "Our own correction for the longest sound waves, which phono3py's mesh samples poorly, gives 9% of the conductivity.", "The grains' walls are taken to scatter every phonon. The conductivity in grains includes 0.15 W/(m K) of tunnelling, which was calculated again with the walls' scattering added to the modes' widths. The values by axis within one grain include tunnelling.", "By the fitted force constants, the lowest optical mode at Γ is 118 cm⁻¹, moving the atoms mostly perpendicular to c, with 61% of its kinetic energy on Sb (39% on Sb2 and 22% on Sb1) and 37% on Ru (21% on Ru2 and 13% on Ru1); and the lowest mode of the waves that double the cell, at q = (0, 0, 3/2), is 60 cm⁻¹, moving the atoms mostly perpendicular to c, with 58% of its kinetic energy on Ru (24% on Ru3 and 20% on Ru2) and 33% on Sb (26% on Sb1). A mode can be low because its atoms are heavy, so these shares needn't show which atom is held most loosely.", "A separate calculation of its harmonic spectrum, by frozen waves, found no imaginary mode at its own wavevectors.", "The remaining notes are on the crystal's structure and ground state.", "Without spin–orbit coupling, a narrow gap in r²SCAN of a compound of Sb, Te, Hg or Tl can be too wide as well as too narrow."]}, "run_times": {"this_property": ["Drawing of randomly displaced supercells: 2 s on 4 vCPUs (AMD EPYC).", "r²SCAN single point, 156 runs: from 14 s (21 atoms, 16 k-points) to 41 s (35 atoms, 12 k-points) on 4 vCPUs (AMD EPYC), summing to 68 min.", "r²SCAN single point, 26 runs: from 8 s (35 atoms, 16 k-points) to 20 s (35 atoms, 3×3×3 k-mesh) on 16 vCPUs (AMD EPYC), summing to 5.5 min.", "r²SCAN DFPT permittivity and Born charges with their ground state (7 atoms, 196 k-points, further k-points of its own for the field's response): 22 s on 16 vCPUs (AMD EPYC).", "phono3py and FourPhonon, phonon Boltzmann transport with three-phonon scattering and randomly sampled four-phonon processes, after a fit of force constants to given forces (7 atoms, 1,521 three-phonon q-points): 3.6 min on 16 vCPUs (Intel Xeon).", "Together these used 7.1 vCPU-hours."]}}